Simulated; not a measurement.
{"formula": "Hf3PtCu2Zn3", "space_group": "P-62m", "property": "electric field gradients and quadrupole couplings", "method": {"name": "r²SCAN", "program": "dft", "known_error": "These runs use's own PAW data, which differ from the ground state's."}, "notes": ["The gradients are for atoms at rest. Vzz is the tensor's principal value of largest size. A coupling is the size of eQVzz/h, for the isotope's tabulated quadrupole moment Q (Stone, IAEA, INDC(NDS)-0833, 2021).", "Spin–orbit coupling is left out, which can move the gradients at and beside Hf and Pt. In our tests it moved some heavy elements' by next to nothing, and Bi's in Bi₂Se₃ by over half.", "We haven't compared a gradient at Pt with measurement, so the known error doesn't cover it."], "caution": "Some of these results are doubtful; see the notes after them.", "structure": {"cell": {"a": 6.846, "c": 3.59}, "sites": [["Hf", "3f", 0.4037, 0, 0], ["Pt", "1a", 0, 0, 0], ["Cu", "2d", "1/3", "2/3", 0.5], ["Zn", "3g", 0.7285, 0, 0.5]], "relaxed_in": "r²SCAN", "starting_structure": "a calculated one from the Open Quantum Materials Database"}, "values": {"sites": {"Hf": {"Vzz_1e21_V_per_m2": -5.63, "asymmetry": 0.44, "isotope": "177Hf", "quadrupole_coupling_size_MHz": 459, "highest_NQR_line_MHz": 96.4}, "Pt": {"Vzz_1e21_V_per_m2": 10.6, "asymmetry": 0.0, "Vzz_axis": "along c"}, "Cu": {"Vzz_1e21_V_per_m2": 3.22, "asymmetry": 0.0, "isotope": "63Cu", "quadrupole_coupling_size_MHz": 17.1, "highest_NQR_line_MHz": 8.57}, "Zn": {"Vzz_1e21_V_per_m2": -1.19, "asymmetry": 0.94, "isotope": "67Zn", "quadrupole_coupling_size_MHz": 3.52, "highest_NQR_line_MHz": 0.94}}}, "ground_state": {"method": "r²SCAN", "program": "dft", "energy_above_hull_meV_per_atom": 55, "magnetic_order": "none"}, "notes_on_the_results": {"notes": ["By Löwdin's projections in the DFT code, Pt's d orbitals hold 9.12 electrons, and dxy + dx²−y² − (dxz + dyz)/2 − dz² is −0.12, with z along the axis of Vzz. These counts move charge from anions to cations, so they compare only between sites with like neighbours, and to about 0.03 electron. A positive imbalance makes Vzz more positive, but uneven p orbitals, which aren't counted, often outweigh it.", "The gradient at Pt is what is left of large parts that cancel.", "At Hf, Cu and Zn, a coarser mesh of k-points may change the gradient by up to a quarter, or by 0.04 × 10²¹ V/m² where it is small.", "Where the asymmetry is near 1, Vzz's sign and axis say little."]}, "run_times": {"this_property": ["r²SCAN single point with electric field gradients (9 atoms, 3,312 k-points): 3.5 min on 4 vCPUs (Intel Xeon).", "r²SCAN single point with electric field gradients on a coarser k-mesh as a check (9 atoms, 1,800 k-points): 2.1 min on 4 vCPUs (Intel Xeon).", "r²SCAN single point (9 atoms, 686 k-points): 63 s on 4 vCPUs (Intel Xeon).", "Together these used 27 vCPU-minutes."]}}